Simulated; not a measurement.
{"formula": "Cs2LiYBi2", "space_group": "Ibam", "property": "refractive index and optical absorption", "method": {"name": "r²SCAN+rVV10 by independent particles, moved to HSE06's gap, without excitons, local fields, phonons or spin–orbit coupling", "program": "dft", "known_error": "In our tests on 54 crystals with direct gaps over 1.2 eV, it missed the refractive index measured below the gap by 3% on average, while Abbe numbers were about a quarter too high, and absorption near the edge was often only half the measured."}, "notes": ["If p, d or f levels of Bi form a band edge, spin–orbit coupling mixes them, which can brighten a weak or forbidden transition, though not one that parity forbids, and can shrink the spread between polarisations.", "The onsets share the error of HSE06's gap. In our tests on 56 compounds of Tl, Pb or Bi, HSE06 without spin–orbit coupling missed the measured gap by 0.5 eV on average, and was usually too wide.", "Coordinates of k are in the reciprocal axes of the conventional cell.", "The remaining notes are on the crystal's structure and ground state.", "Without spin–orbit coupling, the gap in r²SCAN+rVV10 of a compound of Pb, Bi or Po can be far wider than the real one, as it is in PbTe and Bi₂Te₃.", "With spin–orbit coupling a gap in r²SCAN+rVV10 is usually too narrow, so it needn't be nearer the real one than the gap without."], "caution": "Some of these results are doubtful; see the notes after them.", "structure": {"cell": {"a": 7.44, "b": 17.431, "c": 7.544}, "sites": [["Cs", "8j", 0.2214, 0.1794, 0], ["Li", "4a", 0, 0, 0.25], ["Y", "4b", 0.5, 0, 0.25], ["Bi", "8j", 0.2474, 0.4089, 0]], "relaxed_in": "r²SCAN+rVV10", "starting_structure": "a guess, made by putting other elements into another crystal's structure, and relaxing or resizing it with learned potentials"}, "values": {"refractive_index_at_long_wavelengths": 2.68, "electronic_permittivity": 7.16, "refractive_index_at_589_nm": 3.38, "refractive_index_at_589_nm_by_polarisation": {"along a": 3.42, "along b": 3.19, "along c": 3.59}, "birefringence_at_long_wavelengths": 0.203, "birefringence_at_589_nm": 0.398, "abbe_number": null, "onset_of_direct_absorption_at_1_per_μm_eV": 1.91, "onset_above_band_gap_eV": 0.51, "onset_of_direct_absorption_at_10_per_μm_eV": 2.25, "direct_absorption_at_589_nm_per_μm": 8.0, "efficiency_of_an_ideal_solar_cell_0.5_μm_thick_by_direct_absorption_percent": 21.6}, "ground_state": {"method": "r²SCAN+rVV10", "program": "dft", "energy_above_hull_meV_per_atom": 14, "magnetic_order": "none"}, "notes_on_the_results": {"notes": ["Every transition is moved up by 0.24 eV, which makes the least direct gap 1.46 eV, as in HSE06. The band gap in HSE06 is 1.40 eV, and without phonons nothing is absorbed between the two.", "The transition across r²SCAN+rVV10's least direct gap, at a point near k = (0.5, 0, 0), is weak: its Kane energy 2|p|²/m is 0.14 eV, as a mean over polarisations (0.00 along a, 0.43 along b and 0.00 along c). The first transition at that point whose mean Kane energy is 1 eV or more lies 0.48 eV higher.", "Direct absorption that is under 1 per μm, but can still matter in a thick piece, begins at the least direct gap of 1.46 eV.", "Some polarisation reaches 1 per μm at 1.49 eV, and at 2.09 eV all of them do, a spread of 0.60 eV. By axis, it is first reached at 2.09 eV along a, 1.49 eV along b and 1.90 eV along c. In between, the strongest absorption falls back to 1.1 per μm, at 1.84 eV.", "Up to 8 eV, the mean ε₂, smoothed by 0.1 eV, has a peak of 11 at 3.9 eV.", "Light of 589 nm lies above the direct gap, so the index there is the real part of a complex one, which we haven't tested and which can change fast with the wavelength. The mean index doesn't rise from 656 nm to 486, where it is 3.34 and 3.32, so it has no Abbe number.", "Sunlight (AM1.5G) offers 32.9 mA/cm² above the band gap of 1.40 eV, of which a film 500 nm thick on a mirror, with no reflection at its front, absorbs 21.5 by direct transitions. With only the radiative loss of a perfect absorber with that gap, a film's efficiency would be 21.6%.", "Spin–orbit coupling, which is left out, narrows the least direct gap by 0.19 eV, and may move the onsets by as much. The absorption at 589 nm could then be much stronger.", "The remaining notes are on the crystal's structure and ground state.", "The crystal lies 14 meV per atom above another structure of this formula, one from our own calculations in space group P4_2/nmc."]}, "run_times": {"this_property": ["HSE06 single point with band energies (12 atoms, 32 k-points, bands at 5 k-points): 28 s on 32 vCPUs (Intel Xeon).", "r²SCAN+rVV10 single point with independent-particle optics (12 atoms, 32 k-points, 154 bands, k·p interpolation between the k-points): 1.8 min on 4 vCPUs (Intel Xeon).", "r²SCAN+rVV10 single point with independent-particle optics (12 atoms, 32 k-points, 1 k-point for the optics, 32 empty bands): 58 s on 4 vCPUs (Intel Xeon).", "Together these used 26 vCPU-minutes."]}}